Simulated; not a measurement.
{"formula": "PrFe4P12", "space_group": "Im-3", "property": "a first look at the mean thermal expansion and, from orthorhombic up, each axis's", "method": {"name": "quasi-harmonic phonons in a learned potential, starting from the crystal as relaxed in r²SCAN", "program": "the learned potential PET-OMat", "settings": {"potential": "PET-OMat"}, "run_in": "PET-OMat", "by_quantity": ["bulk modulus: PET-OMat, Reuss's bound at 300 K, on a structure that the potential relaxed and DFT didn't", "Grüneisen parameter, linear thermal expansion: PET-OMat, quasi-harmonic to first order, on a structure that the potential relaxed and DFT didn't, at 300 K", "heat capacity: PET-OMat, quasi-harmonic to first order, at constant pressure, on a structure that the potential relaxed and DFT didn't, at 300 K", "mean linear thermal expansion: PET-OMat, quasi-harmonic to first order, on a structure that the potential relaxed and DFT didn't"], "in_general": "The potential, not DFT, relaxes the crystal, whose phonons are calculated with it pulled and pushed. Grüneisen's relation gives the expansion, at the volume of 0 K. A potential's phonons can change erratically with strain. Which axis expands most is often wrong. The potential gives the forces and stresses. Our own scripts relax the crystal and take its compliance and force constants by finite differences, phonopy interpolates those, and the scripts sum over the modes.", "caveats": ["This first-order formula was chosen here over the full quasi-harmonic one because it matched measured expansions better, and this crystal may have been among those compared.", "Our PAW files hold the 4f electrons of Pr in the core, as those of a trivalent ion, so its 4f moments and levels are left out unless a method treats that shell by name."]}, "notes": ["Thermal expansion, quasi-harmonic to first order, in the learned potential PET-OMat, which learned PBE. The potential itself relaxed the crystal, to 14.03 Å³ per atom, and every value here is for that structure, which DFT didn't relax. The phonons are on a dense mesh, with the crystal pulled and pushed a little. It leaves out electrons, spins, defects, melting and other changes of phase, and any anharmonicity beyond the modes' shift with strain."], "values": {"mean_linear_thermal_expansion_at_300_K_by_a_learned_potential_in_10⁻⁶/K": 7.5, "mean_linear_thermal_expansion_from_300_to_1000_K_by_a_learned_potential_in_10⁻⁶/K": 8.6, "mean_Grüneisen_parameter_at_300_K_by_a_learned_potential": 1.33, "thermal_pressure_coefficient_at_300_K_by_a_learned_potential_in_MPa/K": 3.28, "Reuss_bulk_modulus_at_300_K_by_a_learned_potential_in_GPa": "143.0 (and 150.5 at 0 K without vibrations)", "heat_capacity_at_constant_pressure_at_300_K_by_a_learned_potential_in_J/(K·mol_of_atoms)": 21.2, "thermal_expansion_along_a_at_300_K_by_a_learned_potential_in_10⁻⁶/K": 7.5, "thermal_expansion_along_b_at_300_K_by_a_learned_potential_in_10⁻⁶/K": 7.5, "thermal_expansion_along_c_at_300_K_by_a_learned_potential_in_10⁻⁶/K": 7.5}, "structure": {"cell": {"a": 7.798}, "sites": [["Pr", "2a", 0, 0, 0], ["Fe", "8c", 0.25, 0.25, 0.25], ["P", "24g", 0, 0.1511, 0.3536]], "relaxed_in": "r²SCAN", "starting_structure": "a measured one from the Crystallography Open Database"}, "notes_on_the_results": {"notes": ["At 300 K the mean linear coefficient is 7.5 × 10⁻⁶/K. The mean coefficient is 2.6 at 100 K, 6.1 at 200 K, 8.1 at 400 K, 8.5 at 500 K, 8.8 at 700 K, 8.9 at 1000 K and 9.0 at 1300 K, and averages 8.6 from 300 to 1000 K. The modes and the stiffness are kept as at 0 K, so a real crystal's coefficient usually rises further when hot.", "At 300 K the coefficient is the mean Grüneisen parameter, 1.33, times the heat capacity, 2.47 J/(K cm³), over three times the bulk modulus, 145.9 GPa by Reuss's bound, all at the volume that zero-point motion gives at 0 K. The first two multiply to the thermal pressure coefficient, by which the pressure rises at fixed volume: 3.28 MPa/K.", "The lowest third of the modes, at 182 cm⁻¹ on average and with 56% of their kinetic energy on P, have a Grüneisen parameter of 0.99, and add 2.1 × 10⁻⁶/K to the mean coefficient. For the middle third (309 cm⁻¹, 78% on P) those are 1.32 and 2.5, and for the highest (384 cm⁻¹, 78% on P) 1.75 and 3.0.", "Zero-point motion changes the static crystal's volume by +0.60%, and warming to 300 K by a further +0.37%. That takes the bulk modulus from the static crystal's 150.5 GPa to 143.0. The heat capacity at 300 K is 21.0 J/(K·mol of atoms) at constant volume, and 21.2 at constant pressure."]}, "run_times": {"this_calculation": ["The learned potential PET-OMat, relaxation (17 atoms): 13 s on 4 vCPUs (AMD EPYC).", "The learned potential PET-OMat, relaxation, and quasi-harmonic phonons in supercells (17-atom unit cell): 2.0 min on 4 vCPUs (AMD EPYC).", "Together these used 8.7 vCPU-minutes."]}}